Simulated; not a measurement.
{"formula": "Ca3Co2Te2O12", "space_group": "P1", "property": "refractive index and optical absorption", "method": {"name": "r²SCAN+U by independent particles, moved to HSE06's gap, without excitons, local fields, phonons or spin–orbit coupling", "program": "dft", "known_error": "We have no test on magnets, and in our tests on 54 other crystals with direct gaps over 1.2 eV, it missed the refractive index measured below the gap by 3% on average."}, "notes": ["In a magnet one shift for all transitions is crude, and those within an ion's own shell, which colour many such crystals, are missing. If p, d or f levels of Te form a band edge, spin–orbit coupling mixes them, which can brighten a weak or forbidden transition, though not one that parity forbids.", "The onsets share the error of HSE06's gap. In our tests on 44 magnetic insulators of 3d metals, HSE06 missed the measured gap, mostly an edge of absorption, by 0.7 eV on average, and was usually too wide.", "The remaining notes are on the crystal's structure and ground state.", "In our tests on oxides, the gap in r²SCAN with a U missed measured ones by 0.5 eV on average, and was about as often too wide as too narrow.", "r²SCAN+U can choose the wrong magnetic order, or give one to a crystal that really has none."], "structure": {"cell": {"a": 5.344, "b": 5.434, "c": 7.742, "alpha": 90.49, "beta": 90.75, "gamma": 92.08}, "sites": [["Ca", "1a", 0, 0, 0], ["Ca", "1a", 0.0143, 0.9097, 0.4969], ["Ca", "1a", 0.4925, 0.4024, 0.4992], ["Co", "1a", 0.511, 0.9481, 0.7592], ["Co", "1a", 1.0006, 0.4518, 0.2353], ["Te", "1a", 0.0101, 0.4568, 0.7534], ["Te", "1a", 0.5072, 0.9412, 0.2426], ["O", "1a", 0.092, 0.432, 0.9894], ["O", "1a", 0.2102, 0.1762, 0.7024], ["O", "1a", 0.2288, 0.1493, 0.2871], ["O", "1a", 0.2912, 0.6621, 0.301], ["O", "1a", 0.2983, 0.6718, 0.6949], ["O", "1a", 0.422, 0.9272, 0.0058], ["O", "1a", 0.5858, 0.9729, 0.4866], ["O", "1a", 0.7213, 0.2338, 0.7829], ["O", "1a", 0.7262, 0.2359, 0.2104], ["O", "1a", 0.8064, 0.7634, 0.2171], ["O", "1a", 0.8291, 0.7509, 0.7801], ["O", "1a", 0.9244, 0.4675, 0.5092]], "relaxed_in": "r²SCAN+U (U = 2.3 eV on Co)", "starting_structure": "a calculated one from the Alexandria database"}, "values": {"refractive_index_at_long_wavelengths": 2.12, "electronic_permittivity": 4.48, "refractive_index_at_589_nm": 2.25, "refractive_index_at_589_nm_by_polarisation": {"at 43° from a": 2.11, "at 5° from c": 2.16, "at 45° from b": 2.47}, "birefringence_at_long_wavelengths": 0.241, "birefringence_at_589_nm": 0.353, "abbe_number": 8.5, "onset_of_direct_absorption_at_1_per_μm_eV": 3.02, "onset_above_band_gap_eV": 0.11, "onset_of_direct_absorption_at_10_per_μm_eV": 3.11, "direct_absorption_at_589_nm_per_μm": 0, "efficiency_of_an_ideal_solar_cell_0.5_μm_thick_by_direct_absorption_percent": 4.1}, "ground_state": {"method": "r²SCAN+U", "program": "dft", "energy_above_hull_meV_per_atom": 97, "magnetic_order": "antiferromagnetic", "kind_of_order_is_decided_in_this_method": false}, "notes_on_the_results": {"notes": ["Every transition is moved up by 1.26 eV, which makes the least direct gap 3.02 eV, as in HSE06. The band gap in HSE06 is 2.91 eV, and without phonons nothing is absorbed between the two.", "The transition across r²SCAN+U's least direct gap is weak: its Kane energy 2|p|²/m is 0.03 eV, as a mean over polarisations. No transition at that point up to 3.0 eV higher has a mean Kane energy of 1 eV. But absorption is strong just above that gap, so the transition across the least direct gap doesn't describe the edge.", "The polarisations' onsets lie close together: their spread, from where one reaches 1 per μm to where all do, is 0.06 eV.", "Up to 10 eV, the mean ε₂, smoothed by 0.1 eV, has peaks of 4.3 at 3.4 eV and 2.7 at 6.3 eV.", "Sunlight (AM1.5G) offers 2.4 mA/cm² above the band gap of 2.91 eV, of which a film 500 nm thick on a mirror, with no reflection at its front, absorbs 1.7 by direct transitions. With only the radiative loss of a perfect absorber with that gap, a film's efficiency would be 4.1%."]}, "run_times": {"this_property": ["HSE06 single point (38 atoms, 16 k-points, spin-polarised): 99 s on 16 vCPUs (AMD EPYC).", "r²SCAN+U single point with independent-particle optics (38 atoms, 90 k-points, 320 bands, k·p interpolation between the k-points, spin-polarised): 6.5 min on 16 vCPUs (AMD EPYC).", "r²SCAN+U single point with independent-particle optics (38 atoms, 90 k-points, 1 k-point for the optics, 102 empty bands, spin-polarised): 4.1 min on 16 vCPUs (AMD EPYC).", "Together these used 3.3 vCPU-hours."]}}